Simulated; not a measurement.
{"material": "amorphous As₅₀Ga₁₇Se₃₃", "nominal_atomic_percent": {"As": 50.0, "Ga": 17.0, "Se": 33.0}, "how_its_cells_were_made": "A learned potential (a NEP) cooled 6 melts of about 100 atoms (starting temperature 1200 K) at 0.7 K/ps, under 0.3 GPa, and another, PET-MAD, annealed them. VASP, in r²SCAN+rVV10 without spin, then relaxed each glass's atoms and volume at 0 K. The melts were cooled under a load, which was chosen to bring six trial glasses near their measured densities. So fast a quench leaves more disorder than a real glass has, and the composition may really crystallise or unmix.", "cell": "Number 6 of 6. One cell's values scatter about the glass's.", "atoms_in_the_cell": {"As": 51, "Ga": 17, "Se": 34}, "structure": {"method": "A learned potential's quench, last relaxed in r²SCAN+rVV10 by our DFT code.", "cubic_cell_side_angstrom": 13.903, "positions_angstrom": {"As": [[8.85, 0.08, 0.68], [9.3, 9.04, 12.93], [8.64, 2.46, 8.34], [8.68, 3.26, 5.88], [4.46, 10.58, 11.72], [9.09, 13.7, 6.59], [11.33, 12.67, 6.65], [6.74, 1.46, 0.7], [10.11, 8.57, 1.34], [6.18, 6.96, 13.41], [0.84, 13.79, 6.88], [2.13, 1.54, 11.23], [1.6, 5.41, 10.69], [2.85, 6.04, 1.14], [13.86, 2.31, 12.05], [2.42, 8.97, 9.71], [5.9, 5.0, 7.53], [3.73, 10.99, 9.29], [5.35, 13.62, 9.13], [7.33, 12.15, 9.0], [7.64, 1.68, 11.33], [13.15, 5.18, 11.52], [11.9, 4.05, 9.71], [5.95, 10.05, 8.78], [8.17, 3.77, 12.56], [1.61, 4.3, 8.48], [6.2, 3.27, 5.72], [12.5, 0.88, 6.86], [4.7, 4.49, 1.53], [6.36, 1.59, 7.92], [10.39, 2.68, 12.47], [9.26, 1.2, 4.59], [12.78, 1.74, 9.89], [9.38, 6.07, 3.88], [10.65, 6.23, 1.77], [3.26, 8.26, 12.01], [0.35, 10.1, 10.51], [7.26, 6.66, 2.58], [5.72, 0.04, 11.59], [5.25, 7.19, 11.06], [1.17, 1.94, 8.95], [2.86, 3.74, 12.02], [4.66, 3.18, 8.68], [6.52, 9.34, 11.05], [7.4, 12.17, 11.5], [10.27, 2.13, 1.02], [8.15, 3.45, 1.13], [5.69, 5.09, 3.72], [7.81, 4.66, 9.09], [8.16, 11.61, 5.68], [9.43, 0.21, 12.13]], "Ga": [[1.12, 9.98, 1.97], [13.87, 12.44, 12.85], [5.3, 13.0, 3.49], [12.2, 9.76, 1.08], [0.19, 9.35, 4.94], [13.29, 10.64, 8.31], [2.49, 6.97, 3.41], [10.1, 7.47, 9.85], [0.03, 3.15, 3.15], [13.58, 7.22, 8.13], [3.68, 2.43, 2.36], [11.7, 1.66, 4.69], [8.51, 8.25, 7.1], [3.2, 12.97, 1.31], [1.35, 0.6, 4.57], [13.11, 6.4, 2.2], [8.67, 9.52, 3.19]], "Se": [[0.22, 6.85, 4.39], [2.65, 1.24, 0.6], [12.59, 7.4, 10.37], [13.04, 10.8, 3.17], [13.34, 0.76, 3.04], [5.89, 1.45, 3.09], [2.82, 12.78, 3.72], [5.83, 12.26, 5.67], [12.99, 0.66, 13.49], [2.65, 9.39, 3.68], [4.33, 8.03, 0.69], [7.05, 9.2, 13.81], [9.21, 6.82, 12.01], [9.49, 6.02, 7.93], [12.37, 8.84, 6.87], [6.2, 8.78, 6.77], [4.12, 6.24, 5.02], [9.42, 9.52, 8.89], [0.93, 11.28, 6.52], [5.43, 12.07, 1.32], [1.86, 11.31, 0.12], [11.6, 12.18, 8.96], [1.11, 12.41, 10.71], [0.09, 8.14, 0.64], [8.87, 11.86, 3.4], [13.24, 4.77, 7.74], [2.01, 7.67, 7.74], [11.84, 11.23, 13.18], [9.87, 8.21, 4.94], [6.5, 8.62, 3.62], [5.03, 3.77, 10.98], [12.1, 4.0, 4.42], [0.27, 4.46, 1.2], [2.25, 2.86, 4.34]]}}, "density": {"method": "The volume that VASP's r²SCAN+rVV10 gave after the learned potential's quench.", "known_error": "It was about 4% under the measured density in 32 chalcogenide glasses and films.", "g_per_cm3": 4.75}, "thermal_conductivity": {"method": "Calculated by the harmonic theory of Allen and Feldman, in r²SCAN+rVV10 without spin, by our plane-wave PAW DFT code. That relaxed the cell's atoms again at its volume, to 0.003 eV/Å, and found its force constants by perturbation theory, at 420 eV and Γ. They were interpolated to 4×4×4 wavevectors, with the long-ranged forces of the Born charges. A mode's diffusivity sums its couplings to the others by the heat flux, and we gave that sum's delta function a Gaussian's standard deviation of 0.48 meV, which is four spacings of the lower half of the modes. The modes have Bose–Einstein statistics, and the structure is frozen at every temperature. Anharmonicity, the long free paths of sound waves, any electrons' heat and a film's interfaces are left out.", "known_error": "It usually reads low, and it failed its check on changes. For about 35 chalcogenide glasses and films at room temperature, it gave a median of about 0.75 of the measured value, and 0.6 to 1.15 for eight in ten. Most bulk selenides read about 0.7, as did Ge₂Sb₂Te₅, the best-measured film, while one laboratory's films and two Te-rich glasses mostly read high. It followed the changes among bulk Ge–Ga–Se glasses, but among like tellurides it did worse than assuming none. Other temperatures are unchecked, and many such glasses soften or crystallise below 600 K.", "cautions": ["Some of these results are doubtful; see the notes after them."], "at_300_k_w_per_m_k": 0.189, "along_x_y_and_z_at_300_k_w_per_m_k": [0.195, 0.204, 0.168], "by_temperature_w_per_m_k": {"100 K": 0.165, "150 K": 0.179, "200 K": 0.184, "250 K": 0.187, "300 K": 0.189, "400 K": 0.191, "500 K": 0.192, "600 K": 0.192}, "notes_on_the_results": {"cautions": ["In this cell, some interpolated modes away from Γ are imaginary, and are left out."]}}, "dielectric_response": {"method": "Perturbation theory in r²SCAN+rVV10 by our DFT code, on one shifted k-point, with the ions' part from the harmonic modes at Γ. One soft mode can dominate that part in a cell.", "known_error": "These weren't checked against measurements, and defect levels in a quenched cell's gap can inflate them. In 99 chalcogenide cells the electronic constant was a median 6% above that of a method in VASP, and the static one 9%. In this cell, the program warned that the k-points may be too few for this response.", "electronic_dielectric_constant": 10.2, "static_dielectric_constant": 25.1, "mean_born_charges_e": {"As": 0.33, "Ga": 2.56, "Se": -1.77}}, "run_times": ["r²SCAN+rVV10 relaxation, perturbation theory with a field and Allen–Feldman sums in our DFT code (102 atoms): 3,594 s on 16 vCPUs (AMD EPYC)."]}